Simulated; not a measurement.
{"series": "RhF2*, on the clean faces of conductors", "what_changes": "the face", "about": "These values are gathered from the members' own records, and the series may have further members that aren't given here. A pair of members is compared in the methods that have both. The methods disagree on it if two put it in opposite orders, each by more than any stated margin, and it's otherwise too close to tell if one is within that margin. Signs are counted likewise. A percentage is null where the mean size is within the margin. Agreement between methods doesn't show that they're right.", "quantities": [{"quantity": "the energy of Rh(solid) + 2 HF(g) → RhF2* + H2(g), in eV", "methods_and_checks": ["Plane-wave PAW DFT. rev-vdW-DF2 made the structures and vibrations, from starts that learned potentials proposed, and r²SCAN+rVV10, optB88-vdW and RPBE are single points on those structures. optB88-vdW is close kin to rev-vdW-DF2, so their agreement shows little, and RPBE has no dispersion, so it binds large fragments too weakly. A star marks what is adsorbed. Each fragment is alone in its cell on a clean face, where a film that grows is crowded and rough. Energies are electronic, with no zero-point energy unless they say so. Against 9 binding energies of H, O and small molecules on Ru, Rh and Ir, derived from measurements, the mean absolute error was 0.33 eV (29% of the mean size) in rev-vdW-DF2, 0.49 (43%) in r²SCAN+rVV10, 0.33 (29%) in optB88-vdW and 0.29 (25%) in RPBE. In rev-vdW-DF2, all of them were too strong. RPBE's error is mostly that of NH₃ and two alkanes, which it binds too weakly or not at all. In rev-vdW-DF2, 7 differences between them of over 0.2 eV (0.61 on average) were 25% off, and 100% had the right sign. So rev-vdW-DF2 missed our pass mark (0.2 eV and 25%, with differences under 50% off and 85% right in sign). Trends between faces are barely tested. No measured case had a halogen, a precursor or a large ligand, or was on Mo or a compound. In all 26 whole reactions that were checked against tabulated enthalpies (of metal halides, carbonyls and RuO₄), all four methods put the way from the gaseous precursor to the film too far uphill, by a mean 1.6 to 1.9 eV a molecule (47% to 57% of the mean size). Their spread doesn't show this error, and how it's shared among the steps is unknown."], "members": [{"member": "Rh(111)", "rev-vdW-DF2": 0.94, "r²SCAN+rVV10": 0.6, "optB88-vdW": 0.69, "RPBE": 1.37}, {"member": "RhAl(110)", "rev-vdW-DF2": -0.24, "r²SCAN+rVV10": -0.38, "optB88-vdW": -0.55, "RPBE": 0.06}], "agreement": {"margin": 0.05, "all methods but RPBE": {"on_each_member's_sign": {"agree": 2, "disagree": 0}, "on_each_pair's_order": {"agree": 1, "disagree": 0}}, "all methods": {"on_each_member's_sign": {"agree": 1, "disagree": 1}, "on_each_pair's_order": {"agree": 1, "disagree": 0}}, "r²SCAN+rVV10 against rev-vdW-DF2": {"on_each_member's_sign": {"agree": 2, "disagree": 0}, "on_each_pair's_order": {"agree": 1, "disagree": 0}, "mean_difference": -0.24, "mean_absolute_difference_as_percent_of_the_mean_size": 40.7, "mean_absolute_difference_in_changes_between_members_as_percent_of_their_mean_size": 16.9}, "optB88-vdW against rev-vdW-DF2": {"on_each_member's_sign": {"agree": 2, "disagree": 0}, "on_each_pair's_order": {"agree": 1, "disagree": 0}, "mean_difference": -0.28, "mean_absolute_difference_as_percent_of_the_mean_size": 47.5, "mean_absolute_difference_in_changes_between_members_as_percent_of_their_mean_size": 5.1}, "RPBE against rev-vdW-DF2": {"on_each_member's_sign": {"agree": 1, "disagree": 1}, "on_each_pair's_order": {"agree": 1, "disagree": 0}, "mean_difference": 0.365, "mean_absolute_difference_as_percent_of_the_mean_size": 61.9, "mean_absolute_difference_in_changes_between_members_as_percent_of_their_mean_size": 11.0}}}]}